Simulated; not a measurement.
{"formula": "ZrCu6Si2", "space_group": "P4/mmm", "property": "optical response and colour of a metal", "method": {"name": "r²SCAN", "program": "dft", "known_error": "In our tests on 21 metals, its reflectance near 633 nm missed the measured one by 4 percentage points in the median, but by 19 to 28 in copper, TiN and AuAl₂, and in an earlier test by 38 in VN."}, "notes": ["The spectrum is that of independent particles, without local fields or spin–orbit coupling. The free electrons' damping isn't calculated, but taken as 0.1 eV. The transitions between bands are smeared by 0.1 eV, and their lifetimes, which would smooth peaks and dips, are left out.", "A reflectance is a flat surface's at normal incidence, and the colour is that of its mirror reflection in daylight. They and ε are means over polarisations. The film is free-standing and has that mean ε, and the sunlight is AM1.5G. The sphere is far smaller than the wavelength, and a value for a range is a mean over photon energy. The dip is the lowest clear local minimum from 390 to 750 nm, and its place is only rough.", "r²SCAN puts the filled d bands of Cu too high, so any transitions from them begin too low, in a true metal by some tenths of an eV.", "The lowest plasmon is taken as the first energy at which ε₁ rises through zero with an ε₂ under 2, or under 5 if that zero is sharp. The strongest peak of energy loss can lie far higher. Over 8 eV ε₁ often grazes zero, so the plasmon can be many eV wide, and another zero could have counted. Its energy hasn't been tested against measurement."], "structure": {"cell": {"a": 3.734, "c": 8.424}, "sites": [["Zr", "1a", 0, 0, 0], ["Cu", "1b", 0, 0, 0.5], ["Cu", "1d", 0.5, 0.5, 0.5], ["Cu", "4i", 0, 0.5, 0.2978], ["Si", "2h", 0.5, 0.5, 0.1365]], "relaxed_in": "r²SCAN", "starting_structure": "a calculated one from the Alexandria database"}, "values": {"unscreened_plasma_energy_of_free_electrons_eV": 5.1, "least_unscreened_plasma_energy_over_polarisations_eV": 4.9, "polarisation_of_plasmon_and_onset": "along c", "lowest_plasmon_eV": 16.9, "interband_onset_eV": null, "reflectance_percent": {"450 nm": 51, "550 nm": 47, "633 nm": 52, "650 nm": 56}, "permittivity_at_633_nm": {"ε1": -3.4, "ε2": 11}, "dip_in_reflectance": {"wavelength_nm": 570, "reflectance_percent": 47}, "interband_ε2": {"0.5 eV": 89, "0.75 eV": 56, "1 eV": 37, "1.25 eV": 29, "1.5 eV": 20, "2 eV": 11, "3 eV": 15, "5 eV": 8.0}, "plasmonic_quality_−ε1/ε2_at_633_nm": 0.3, "colour_CIELAB": {"L*": 75, "a*": 3, "b*": -3, "C*": 4}, "sunlight_absorbed_by_an_opaque_piece_percent": 36, "daylight_through_a_10_nm_film_percent": 31, "width_of_hyperbolic_range_eV": 0.0, "absorption_of_a_small_sphere_in_water_um2_per_um3": {"400 to 700 nm": 17, "700 to 1350 nm": 4.6}, "mean_interband_ε2_from_800_to_2500_nm": 42}, "ground_state": {"method": "r²SCAN", "program": "dft", "energy_above_hull_meV_per_atom": 44, "magnetic_order": "none"}, "notes_on_the_results": {"notes": ["The free electrons' plasma energy is 5.10 eV (4.9 across c and 5.5 along c). The plasmon is given for light polarised along c, where the crystal conducts best. That polarisation's ε₁ first rises through zero at 2.36 eV, but with an ε₂ of 12 that is too damped to count as a plasmon. The lowest zero that is sharp, or has little loss, is the plasmon at 16.90 eV.", "Up to 8 eV, the mean ε₂ of the transitions between bands has a local peak of 16 at 2.8 eV. For light polarised along c, the ε₂ of the transitions between bands is already over 1 at 0.3 eV, the lowest energy that is looked at, so no onset is given. A clear window, in which it stays under 1 just above the plasmon, is looked for only where the plasmon lies under 5 eV.", "At 633 nm, depending on the polarisation, it reflects 49% across c and 59% along c, a contrast of 10 points.", "Between 0.5 and 5 eV, a small sphere of it in water absorbs with its most prominent peak at 2.00 eV, where its cross-section for each volume is 18 μm² per μm³ and ε is −5.4 + 9.7i for the polarisation that absorbs most. By 5 eV that cross-section has risen further, to 60. The sphere's plasmon needs ε₁ near −3.5 and a small ε₂.", "From 2.03 eV to 2.35 eV, ε₁ is negative for one polarisation and positive for another, and that is the widest of several such stretches. But to count as hyperbolic it has to be larger in size than ε₂ in both, and no such range is 0.05 eV wide. Within that stretch it comes nearest at 2.18 eV, where ε is 2.6 + 15i across c and −1.9 + 10i along c."]}, "run_times": {"this_property": ["r²SCAN single point with independent-particle optics (9 atoms, 486 k-points, 112 bands, k·p interpolation between the k-points): 71 s on 4 vCPUs (AMD EPYC)."]}}